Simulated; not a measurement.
{"formula": "LuH2", "space_group": "Fm-3m", "property": "relaxed structure and ground state", "method": {"name": "PBE0", "program": "dft", "in_general": "The crystal is relaxed with density functional theory in a plane-wave PAW code, using PBE0, a hybrid functional with a quarter of exact exchange, with spin. DFT starts from a learned potential's guess (PET-MAD or PET-OMat) where that lies near the starting structure, and from the starting structure too where the guess goes far. A few collinear magnetic orders are tried wherever a moment survives, and the relaxation keeps the starting symmetry unless such an order lowers it. All this is at 0 K, for perfectly ordered crystals, without zero-point energy, spin–orbit coupling, a Hubbard U or long-range dispersion forces. Here r²SCAN relaxes each crystal first and searches its magnetic orders. PBE0 then relaxes it again on a coarser k-mesh, and its energy is corrected to the usual mesh by the change that r²SCAN shows between the two. In HSE06, where we tested it, that leaves an error of about 2 meV per atom in an insulator, and up to 20 in a metal. Where both functionals give a crystal no moments and a gap of over 0.15 eV, and r²SCAN shows that the coarser mesh displaces its structure, that is corrected in the same way."}, "notes": ["PBE0 began from r²SCAN's result, and ran on a coarser k-mesh. Its energy is corrected to the usual mesh by the change that r²SCAN shows between the two, which in a metal leaves it uncertain by 5 to 20 meV per atom."], "values": {"volume_Å3_per_atom": 10.57, "density_g_per_cm3": 9.27, "formation_energy_eV_per_atom": -0.722, "band_gap_eV": 0.0, "magnetic_order": "none"}, "structure": {"cell": {"a": 5.025}, "sites": [["Lu", "4a", 0, 0, 0], ["H", "8c", 0.25, 0.25, 0.25]], "relaxed_in": "PBE0", "starting_structure": "a measured one from the Crystallography Open Database", "before_relaxation": {"space_group": "Fm-3m", "cell": {"a": 5.033}, "sites": [["Lu", "4a", 0, 0, 0], ["H", "8c", 0.25, 0.25, 0.25]]}}, "measured": ["Measured at an unlisted temperature: a = 5.033 Å (Wyckoff, Crystal Structures, volume 1, 1963; COD 9009021). The relaxed volume is 0.5% smaller."], "notes_on_the_results": {"notes": ["Relaxed LuH₂: space group Fm-3m, 3 atoms in the primitive cell, 10.57 Å³ per atom, 9.27 g/cm³", "Neighbours: Lu has 8 H at 2.18 Å and 12 Lu at 3.55 Å [LuH₈ cube]. H has 4 Lu at 2.18 Å.", "Formation energy: −0.722 eV per atom, from hcp Lu (space group P6_3/mmc, ferromagnetic in the lowest state that our search found in PBE0, unlike the real metal) and H₂ molecules.", "Magnetism: no moments. No lower state with moments came from a search in r²SCAN.", "r²SCAN had relaxed the crystal to 10.37 Å³ per atom.", "Band gap (PBE0): none, so it is a metal."]}, "run_times": {"this_calculation": ["r²SCAN single point, 6 runs (3 atoms): from 1 s (9×9×9 k-mesh) to 4 s (19×19×19 k-mesh) on 4 vCPUs, summing to 16 s.", "r²SCAN relaxation, 2 runs (3 atoms, 4 steps): 3 s (11×11×11 k-mesh) and 13 s (19×19×19 k-mesh) on 4 vCPUs (AMD EPYC).", "PBE0 relaxation (3 atoms, 9×9×9 k-mesh, 4 steps): 45 s on 16 vCPUs (Intel Xeon).", "Together these used 14 vCPU-minutes."]}}